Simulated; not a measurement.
{"material": "amorphous Zr₀.₉Hf₀.₁O₂ on monolayer MoTe₂", "family": "amorphous insulators on monolayer channels", "design": {"channel": "MoTe2", "host": "Zr", "guest": "Hf", "share": 0.1, "nitrogen": 0}, "what": "one cell of amorphous Zr₀.₉Hf₀.₁O₂", "formula": "Hf3Zr30O66", "method": "Quenched from the melt with the learned potential PET-MAD, which also gave the vibrations, and relaxed with its cell in r²SCAN (our DFT code). The gap with vibrations is from one snapshot, so its difference from the gap at rest is noisy. A gap is at Γ. It passes over one filled level for every 20 anions, and up to as many empty ones that are spread over fewer than ten atoms. The optical permittivity is from r²SCAN in VASP.", "check_against_measurements": {"summary": "This method failed its check, against 20 barriers for holes by photoemission on MoS₂ and WS₂ of one or more layers. A change of insulator was 1.31 eV off (root mean square), where 0.5 was allowed and predicting no change gives 1.28. The values were 1.0 eV off, and the worst, one each of TiO₂ and ZnO, 2.5 eV. Three changes of channel on silica were 0.95 eV off, against 0.57. Six conduction edges by internal photoemission were from 0.4 eV too low to 1.4 eV too high. These figures are from before hydrogen was tethered to the anions in the melt. The channel's gap, which the barrier for electrons subtracts, is unchecked, as are the density, the permittivity and the bonds.", "properties": {}}, "caveats": ["By our own rule, a cell is partly crystallised if its cations' strongest Bragg peak is over half a perfect crystal's. Glassy ones have 0.15 to 0.4 of it, and some lie between.", "The hybrid's gaps of these glasses can miss those of real films by about 2 eV either way. Silica's is 9.9 eV against a measured 8.9 (Afanas'ev and Stesmans, 2000)."], "quench_ps": 13.8, "partly_crystallised": false, "density_g_cm3": 5.752, "optical_permittivity_zz": 4.521, "gap_ev": {"r2scan": 4.238, "hse06": 5.326, "dielectric_dependent_pbe0": 5.816, "dielectric_dependent_pbe0_with_vibrations": 5.634}, "cations": {"Hf": {"anions_around": 7.0, "median_bond_angstrom": 2.123}, "Zr": {"anions_around": 6.633, "median_bond_angstrom": 2.13}}, "largest_force_left_ev_angstrom": 0.032, "structure_from_learned_potential": {"lattice_angstrom": [[10.749, 0.0, 0.0], [0.0, 10.749, 0.0], [0.0, 0.0, 10.749]], "sites_fractional": [["Hf", 0.9738, 0.8741, 0.0662], ["Zr", 0.5171, 0.4067, 0.2929], ["Hf", 0.7885, 0.1064, 0.9598], ["Zr", 0.3307, 0.6249, 0.4053], ["Zr", 0.6598, 0.5235, 0.6785], ["O", 0.6768, 0.757, 0.8982], ["O", 0.5548, 0.7559, 0.1177], ["Zr", 0.0614, 0.6065, 0.9792], ["O", 0.4166, 0.7693, 0.9248], ["O", 0.7005, 0.2398, 0.8513], ["O", 0.491, 0.9689, 0.2923], ["O", 0.783, 0.1454, 0.5684], ["O", 0.1098, 0.6323, 0.7737], ["Zr", 0.153, 0.2955, 0.8893], ["O", 0.2083, 0.1399, 0.796], ["O", 0.6733, 0.4784, 0.873], ["O", 0.2772, 0.0694, 0.2339], ["O", 0.4868, 0.2351, 0.0153], ["Zr", 0.3563, 0.6655, 0.0763], ["O", 0.1667, 0.5535, 0.3324], ["O", 0.0257, 0.4454, 0.1456], ["O", 0.1135, 0.9911, 0.976], ["Zr", 0.6591, 0.8731, 0.2351], ["O", 0.829, 0.6462, 0.6986], ["Zr", 0.0115, 0.4975, 0.6738], ["O", 0.8007, 0.2765, 0.0702], ["Zr", 0.6295, 0.1548, 0.6894], ["Zr", 0.0965, 0.1135, 0.2024], ["O", 0.0843, 0.916, 0.2287], ["O", 0.3118, 0.3825, 0.8478], ["O", 0.9128, 0.0703, 0.1183], ["O", 0.0103, 0.6429, 0.5451], ["O", 0.1977, 0.7522, 0.9907], ["O", 0.5249, 0.0287, 0.5874], ["O", 0.142, 0.2688, 0.3173], ["Zr", 0.3361, 0.4165, 0.6433], ["Zr", 0.8968, 0.9991, 0.4973], ["O", 0.6799, 0.0013, 0.8226], ["O", 0.7442, 0.5165, 0.5016], ["O", 0.2285, 0.5224, 0.0443], ["Zr", 0.1186, 0.2384, 0.5015], ["O", 0.9342, 0.8342, 0.4168], ["O", 0.3008, 0.251, 0.5511], ["O", 0.9681, 0.1207, 0.3614], ["Zr", 0.8176, 0.8154, 0.785], ["Zr", 0.1404, 0.7559, 0.6361], ["Zr", 0.8364, 0.377, 0.9077], ["O", 0.4869, 0.5279, 0.006], ["Zr", 0.8223, 0.693, 0.4983], ["O", 0.9472, 0.7486, 0.9156], ["O", 0.4845, 0.487, 0.7282], ["Zr", 0.4539, 0.1308, 0.1682], ["O", 0.4206, 0.7886, 0.4538], ["O", 0.295, 0.7567, 0.2385], ["O", 0.4069, 0.9858, 0.042], ["O", 0.4611, 0.2257, 0.7359], ["O", 0.5989, 0.2262, 0.2669], ["Zr", 0.8588, 0.4769, 0.2145], ["Zr", 0.8075, 0.331, 0.5201], ["O", 0.0296, 0.1053, 0.6035], ["O", 0.6566, 0.0349, 0.0875], ["O", 0.3756, 0.3039, 0.2273], ["O", 0.6394, 0.3325, 0.6087], ["O", 0.6599, 0.5067, 0.1998], ["O", 0.1616, 0.2488, 0.0703], ["Zr", 0.783, 0.159, 0.2439], ["Zr", 0.6537, 0.6112, 0.0288], ["Zr", 0.0597, 0.7245, 0.3187], ["O", 0.8945, 0.9646, 0.8943], ["O", 0.2688, 0.0175, 0.4998], ["O", 0.8379, 0.5377, 0.0276], ["O", 0.0204, 0.7002, 0.1385], ["O", 0.9904, 0.3781, 0.5112], ["O", 0.0183, 0.4408, 0.8794], ["O", 0.207, 0.9097, 0.738], ["O", 0.6725, 0.7668, 0.3898], ["O", 0.8459, 0.4053, 0.708], ["O", 0.2632, 0.5846, 0.5847], ["Zr", 0.5753, 0.8491, 0.5346], ["Zr", 0.3446, 0.0771, 0.6605], ["Hf", 0.3118, 0.9184, 0.3453], ["Zr", 0.4973, 0.3648, 0.8925], ["O", 0.8049, 0.8289, 0.1335], ["O", 0.4419, 0.4669, 0.4579], ["O", 0.3904, 0.5391, 0.2357], ["O", 0.7646, 0.8763, 0.5939], ["O", 0.1448, 0.364, 0.6807], ["O", 0.8163, 0.3262, 0.3282], ["Zr", 0.5509, 0.9058, 0.9378], ["Zr", 0.2088, 0.4129, 0.203], ["O", 0.7496, 0.0092, 0.3487], ["Zr", 0.2779, 0.9098, 0.9209], ["O", 0.5989, 0.6986, 0.6319], ["Zr", 0.0447, 0.0323, 0.7865], ["O", 0.4289, 0.9711, 0.8036], ["O", 0.9571, 0.1985, 0.8676], ["O", 0.1901, 0.7839, 0.45], ["O", 0.9828, 0.8795, 0.6742], ["O", 0.8954, 0.6133, 0.3312]]}, "structure_after_r2scan": {"lattice_angstrom": [[11.066, 0.134, 0.083], [0.134, 10.616, 0.005], [0.083, 0.005, 10.639]], "sites_fractional": [["Hf", 0.9655, 0.8749, 0.0649], ["Zr", 0.5147, 0.4052, 0.2936], ["Hf", 0.7711, 0.0951, 0.9672], ["Zr", 0.3319, 0.6321, 0.4001], ["Zr", 0.6646, 0.5236, 0.6852], ["O", 0.6781, 0.7485, 0.8962], ["O", 0.5556, 0.7587, 0.1126], ["Zr", 0.0716, 0.6166, 0.9666], ["O", 0.4123, 0.766, 0.9257], ["O", 0.7293, 0.2258, 0.8394], ["O", 0.4875, 0.9719, 0.2913], ["O", 0.7855, 0.1445, 0.5643], ["O", 0.1097, 0.6334, 0.7689], ["Zr", 0.1542, 0.2958, 0.888], ["O", 0.2138, 0.1372, 0.7913], ["O", 0.6725, 0.4655, 0.8773], ["O", 0.2699, 0.0628, 0.2296], ["O", 0.4997, 0.2369, 0.0165], ["Zr", 0.353, 0.6609, 0.0786], ["O", 0.1726, 0.5559, 0.3305], ["O", 0.0149, 0.416, 0.1709], ["O", 0.1082, 0.9896, 0.9761], ["Zr", 0.6564, 0.8726, 0.2325], ["O", 0.8347, 0.6488, 0.6964], ["Zr", 0.0082, 0.5011, 0.672], ["O", 0.7911, 0.2671, 0.0686], ["Zr", 0.6381, 0.1528, 0.6881], ["Zr", 0.0911, 0.1068, 0.2003], ["O", 0.0732, 0.9133, 0.2231], ["O", 0.3128, 0.3853, 0.8452], ["O", 0.9023, 0.0653, 0.1144], ["O", 0.0129, 0.645, 0.5395], ["O", 0.2011, 0.7508, 0.9875], ["O", 0.5318, 0.0339, 0.5827], ["O", 0.1453, 0.2535, 0.3301], ["Zr", 0.3396, 0.4334, 0.6433], ["Zr", 0.8982, 0.0006, 0.4957], ["O", 0.6714, 0.9908, 0.8237], ["O", 0.7505, 0.518, 0.5067], ["O", 0.2216, 0.5187, 0.0551], ["Zr", 0.135, 0.2396, 0.5173], ["O", 0.9314, 0.8352, 0.4117], ["O", 0.3145, 0.2614, 0.5608], ["O", 0.9526, 0.1177, 0.349], ["Zr", 0.8134, 0.8202, 0.7839], ["Zr", 0.1374, 0.7604, 0.6303], ["Zr", 0.8447, 0.3689, 0.9097], ["O", 0.4846, 0.5286, 0.0066], ["Zr", 0.8233, 0.6956, 0.498], ["O", 0.9457, 0.7518, 0.9121], ["O", 0.489, 0.4907, 0.7267], ["Zr", 0.4497, 0.1319, 0.1666], ["O", 0.4209, 0.7921, 0.4609], ["O", 0.301, 0.7654, 0.2371], ["O", 0.4031, 0.9935, 0.0325], ["O", 0.4751, 0.2208, 0.7461], ["O", 0.5931, 0.2244, 0.2654], ["Zr", 0.8531, 0.4774, 0.2186], ["Zr", 0.8168, 0.3316, 0.5251], ["O", 0.0298, 0.1093, 0.5988], ["O", 0.6424, 0.0252, 0.0862], ["O", 0.3712, 0.3066, 0.2286], ["O", 0.6495, 0.3346, 0.6156], ["O", 0.6562, 0.5038, 0.2027], ["O", 0.1634, 0.2448, 0.0706], ["Zr", 0.7796, 0.1595, 0.2487], ["Zr", 0.6513, 0.6032, 0.0294], ["Zr", 0.0579, 0.7243, 0.3171], ["O", 0.8908, 0.9731, 0.8861], ["O", 0.2693, 0.0334, 0.5052], ["O", 0.8325, 0.5305, 0.0314], ["O", 0.0197, 0.6962, 0.1344], ["O", 0.9935, 0.3756, 0.5144], ["O", 0.0204, 0.4458, 0.8836], ["O", 0.1956, 0.9011, 0.7435], ["O", 0.6717, 0.7641, 0.3901], ["O", 0.8506, 0.408, 0.7131], ["O", 0.2666, 0.6007, 0.5847], ["Zr", 0.5758, 0.8483, 0.5352], ["Zr", 0.3602, 0.087, 0.6614], ["Hf", 0.316, 0.925, 0.3513], ["Zr", 0.4905, 0.3696, 0.8929], ["O", 0.8008, 0.8283, 0.1294], ["O", 0.4383, 0.4701, 0.4606], ["O", 0.4036, 0.5498, 0.2374], ["O", 0.7641, 0.8782, 0.5916], ["O", 0.1501, 0.3741, 0.6777], ["O", 0.8043, 0.3281, 0.334], ["Zr", 0.5437, 0.8959, 0.937], ["Zr", 0.1948, 0.4016, 0.209], ["O", 0.7414, 0.0061, 0.3466], ["Zr", 0.2761, 0.9114, 0.9183], ["O", 0.6064, 0.7016, 0.6383], ["Zr", 0.0457, 0.0343, 0.7852], ["O", 0.4236, 0.9583, 0.7929], ["O", 0.9818, 0.2088, 0.8628], ["O", 0.1881, 0.7938, 0.443], ["O", 0.9787, 0.8855, 0.6678], ["O", 0.8975, 0.6151, 0.3305]]}, "run_times": ["r²SCAN and HSE06 on the channel in our DFT code, 2 runs (3 to 12 atoms): 17 to 235 s each on 16 vCPUs (AMD EPYC, Intel Xeon).", "melt, quench and vibrations of the glass with PET-MAD, 6 runs (99 atoms): 2,124 to 2,845 s each on 4 vCPUs (AMD EPYC).", "r²SCAN relaxation of the glass in our DFT code, 6 runs (99 atoms): 138 to 307 s each on 16 vCPUs (AMD EPYC).", "levels of the glass in our DFT code, once with HSE06 and twice with dielectric-dependent PBE0, 6 runs (99 atoms): 221 to 571 s each on 16 vCPUs (AMD EPYC, Intel Xeon).", "melt and quench of the film with PET-MAD, 16 runs (150 atoms): 2,402 to 4,695 s each on 4 vCPUs (AMD EPYC).", "relaxation of the sheet on the film with PET-MAD and D3, 16 runs (186 atoms): 472 to 1,298 s each on 4 vCPUs (AMD EPYC).", "r²SCAN+rVV10 relaxation of the stack in our DFT code, 16 runs (186 atoms): 109 to 322 s each on 16 vCPUs (AMD EPYC, Intel Xeon)."]}